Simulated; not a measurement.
{"material": "Y3GaC", "space_group": "Pm-3m (221)", "method": "Plane-wave PAW DFT in our DFT code, on a perfect, fully ordered crystal, which may really be disordered, or stable only at another pressure or temperature. The main method, r²SCAN, relaxed it at 0 K within its space group, and searched its primitive cell for a lower electronic or magnetic state. Its Fermi surface is in r²SCAN, PBEsol, LAK (the meta-GGA of Lebeda, Aschebrock and Kümmel), HSE06 and r²SCAN with spin–orbit coupling, all from that structure and any moments, with no further search. Spin–orbit coupling is left out unless it's named. The interpolated bands were cut into sheets at a row of energies, for a thermal mean at 295 K, and Chambers's formula was summed over the electrons' semiclassical orbits on them, without magnetic breakdown. Except in any section on phonons, the scattering isn't calculated. Every state is assumed to have either the same mean free path λ or the same relaxation time, whose size then cancels from the weak-field Hall coefficient. The Hall tensors for assumed scattering in r²SCAN, PBEsol, LAK, HSE06 and r²SCAN with spin–orbit coupling, at 295 K, and any bands' parts of them, come instead from further runs, in which our own code summed the weak-field limit of Chambers's formula over the sheets' triangles, with no orbits. Those sheets were cut at the usual accuracy.", "definitions": "The Hall tensor R is that of E = (R B) × J, and is negative for electrons. Its mean is a third of its trace. The Hall density is 1/|eR|, from that mean, and counts the carriers only for a single round pocket. ρλ is the resistivity times an equal path, and its mean is that of the mean conductivity. The Hall mobility is the size of the mean R over the mean resistivity, so in an anisotropic metal it mixes directions. It's left out where the anisotropy is extreme, or puts it above the mobility for every choice of axes. The ballistic conductance is per area of the named plane. x lies along a, y in the plane of a and b, and z at right angles to both.", "tests": "Our tests, as shares of a Hall tensor's largest component (or of 0.5e-10 m³/C, if that is more), for assumed scattering: in the main method, finer meshes and sheets moved about 4,000 metals' tensors at 0 K by a median 0.3%, about one in 100 by over 10%, and the worst by 56%. Our own sum over the triangles stands in for the orbits where the usual sheets failed, where ρλ differs over tenfold between directions, or where the tensors at 0 and 295 K lie very far apart. In PBEsol, VASP with BoltzTraP2 repeated 131 cells of up to 8 atoms within a median 2.5% for equal paths and 5% for equal times, though a tenth were over about 20% off, and the worst 73%. The finer settings moved the mean transverse magnetoresistance at 100 T nm by a median 0.3% of itself and up to 20%, where it's over 0.001%. HSE06's k-mesh is twice as coarse as the others', and neither it nor the phonons' meshes were tested.", "lab_check": "Our Hall coefficients missed their lab check, which was fixed beforehand for equal paths. In 15 nonmagnetic compounds at room temperature, two of them silicides and none an aluminide, the main method's differed from the measured ones by a median 59%, with one sign wrong, and 5 of 14 elements' signs were wrong too. For equal times the compounds' differed by 57%, with no sign wrong. With the phonons' own scattering they differed by 39%, with no sign wrong, in the 14 that gave a value. Most of the measurements are of films or were read off figures, and three doubtful ones were left out. Other studies of three of our worst misses, which we looked for only afterwards, differ from those used by up to tenfold and lie nearer to ours, so these figures may overstate our errors up to twofold.", "series": ["Crystals in Pm-3m with 1 C, 3 Y and 1 X in the primitive cell: Hall coefficients"], "doubts": ["Some of these results are doubtful; see the notes after them."], "with_the_phonons'_scattering": "Its phonons weren't calculated, so its stability is unchecked too.", "Hall_coefficient_at_295_K_for_assumed_scattering_1e-10_m3_C": {"r²SCAN": {"equal_mean_free_paths": -187.0, "equal_relaxation_times": -373.0}, "PBEsol": {"equal_mean_free_paths": -86.2, "equal_relaxation_times": -316.0}, "LAK": {"equal_mean_free_paths": -166.0, "equal_relaxation_times": -235.0}, "HSE06": {"equal_mean_free_paths": -213.0, "equal_relaxation_times": -259.0}, "r²SCAN with spin–orbit coupling": {"equal_mean_free_paths": -192.0, "equal_relaxation_times": -382.0}}, "its_mean_for_equal_paths": {"sign": "All 5 methods with a value have it negative, though they share that assumption.", "range_across_methods_1e-10_m3_C": 127.0, "as_percent_of_their_mean_size": 75.0}, "from_that_mean": {"r²SCAN": {"sign": "as of electrons", "Hall_density_1e22_per_cm3": 0.0334, "Hall_density_per_atom": 0.00765, "Hall_mobility_for_each_nm_of_path_cm2_V_s": 6.28}, "PBEsol": {"sign": "as of electrons", "Hall_density_1e22_per_cm3": 0.0724, "Hall_density_per_atom": 0.0166, "Hall_mobility_for_each_nm_of_path_cm2_V_s": 3.44}, "LAK": {"sign": "as of electrons", "Hall_density_1e22_per_cm3": 0.0376, "Hall_density_per_atom": 0.0086, "Hall_mobility_for_each_nm_of_path_cm2_V_s": 6.95}, "HSE06": {"sign": "as of electrons", "Hall_density_1e22_per_cm3": 0.0293, "Hall_density_per_atom": 0.00671, "Hall_mobility_for_each_nm_of_path_cm2_V_s": 7.79}, "r²SCAN with spin–orbit coupling": {"sign": "as of electrons", "Hall_density_1e22_per_cm3": 0.0325, "Hall_density_per_atom": 0.00744, "Hall_mobility_for_each_nm_of_path_cm2_V_s": 6.29}}, "by_band_in_r²SCAN_for_equal_paths": {"about": "The bands near the Fermi level, upwards in energy, but for those with next to no part. Two that a screw axis sticks together on a face of the zone count as one.", "bands": [{"percent_of_the_conductivity": 0.0, "part_of_the_mean_Hall_coefficient_1e-10_m3_C": 0.029}, {"percent_of_the_conductivity": 0.2, "part_of_the_mean_Hall_coefficient_1e-10_m3_C": 2.9}, {"percent_of_the_conductivity": 41.6, "part_of_the_mean_Hall_coefficient_1e-10_m3_C": 136.0}, {"percent_of_the_conductivity": 56.7, "part_of_the_mean_Hall_coefficient_1e-10_m3_C": -319.0}, {"percent_of_the_conductivity": 1.5, "part_of_the_mean_Hall_coefficient_1e-10_m3_C": -6.76}]}, "magnetoresistance": {"about": "The rise of the resistivity in a field, in % and to no finer than 0.001, for equal paths. It depends only on the field times the path. A mean is over fields and currents along x, y and z. These values have no lab check.", "transverse_mean": {"r²SCAN": {"100 T nm": 8.0, "1000 T nm": 230.0}, "PBEsol": {"100 T nm": 7.0, "1000 T nm": 160.0}, "LAK": {"100 T nm": 7.4, "1000 T nm": 230.0}, "HSE06": {"100 T nm": 7.8, "1000 T nm": 250.0}, "r²SCAN with spin–orbit coupling": {"100 T nm": 7.8, "1000 T nm": 230.0}}, "longitudinal_mean": {"r²SCAN": {"100 T nm": 1.4, "1000 T nm": 10.0}, "PBEsol": {"100 T nm": 0.64, "1000 T nm": 3.5}, "LAK": {"100 T nm": 1.6, "1000 T nm": 12.0}, "HSE06": {"100 T nm": 1.8, "1000 T nm": 13.0}, "r²SCAN with spin–orbit coupling": {"100 T nm": 1.6, "1000 T nm": 11.0}}}, "Fermi_surface": {"r²SCAN": {"rho_lambda_1e-16_ohm_m2": 297.0, "mean_speed_1e5_m_s": 2.53, "ballistic_conductance_1e15_S_m2": {"(001)": 0.0266, "(110)": 0.0244, "(111)": 0.0247}}, "PBEsol": {"rho_lambda_1e-16_ohm_m2": 251.0, "mean_speed_1e5_m_s": 1.76, "ballistic_conductance_1e15_S_m2": {"(001)": 0.0313, "(110)": 0.0293, "(111)": 0.0292}}, "LAK": {"rho_lambda_1e-16_ohm_m2": 239.0, "mean_speed_1e5_m_s": 2.95, "ballistic_conductance_1e15_S_m2": {"(001)": 0.0331, "(110)": 0.0303, "(111)": 0.0307}}, "HSE06": {"rho_lambda_1e-16_ohm_m2": 273.0, "mean_speed_1e5_m_s": 3.27, "ballistic_conductance_1e15_S_m2": {"(001)": 0.0291, "(110)": 0.0264, "(111)": 0.0269}}, "r²SCAN with spin–orbit coupling": {"rho_lambda_1e-16_ohm_m2": 305.0, "mean_speed_1e5_m_s": 2.5, "ballistic_conductance_1e15_S_m2": {"(001)": 0.0259, "(110)": 0.0238, "(111)": 0.0241}}}, "at_0_K": {"Hall_coefficient_1e-10_m3_C": {"r²SCAN": {"equal_mean_free_paths": -395.0, "equal_relaxation_times": -679.0}, "PBEsol": {"equal_mean_free_paths": -134.0, "equal_relaxation_times": -5330.0}, "LAK": {"equal_mean_free_paths": -269.0, "equal_relaxation_times": -337.0}, "HSE06": {"equal_mean_free_paths": -321.0, "equal_relaxation_times": -358.0}, "r²SCAN with spin–orbit coupling": {"equal_mean_free_paths": -423.0, "equal_relaxation_times": -727.0}}, "largest_change_of_a_component_with_finer_meshes_and_sheets_in_r²SCAN": {"equal_mean_free_paths": {"1e-10_m3_C": 0.061, "percent_of_the_largest_component": 0.0}, "equal_relaxation_times": {"1e-10_m3_C": 1.4, "percent_of_the_largest_component": 0.2}}}, "copper_calculated_likewise": {"Hall_coefficient_at_295_K_1e-10_m3_C": {"with_the_phonons'_scattering": {"r²SCAN": -0.399, "PBEsol": -0.389, "RPBE": -0.477}, "equal_mean_free_paths": {"r²SCAN": -0.357, "PBEsol": -0.358, "LAK": -0.35, "HSE06": -0.375}, "equal_relaxation_times": {"r²SCAN": -0.452, "PBEsol": -0.453, "LAK": -0.444, "HSE06": -0.472}}, "transverse_magnetoresistance_at_100_T_nm_percent": {"r²SCAN": 0.027, "PBEsol": 0.027, "LAK": 0.027, "HSE06": 0.028}}, "structure_in_r²SCAN": {"conventional_cell": {"lengths_A": [4.8549, 4.8549, 4.8549], "angles_deg": [90.0, 90.0, 90.0]}, "primitive_vectors_A": [[4.8549, 0.0, 0.0], [0.0, 4.8549, 0.0], [0.0, 0.0, 4.8549]], "fractional_sites": [["Y", 0.0, 0.5, 0.5], ["Y", 0.5, 0.0, 0.5], ["Y", 0.5, 0.5, 0.0], ["Ga", 0.0, 0.0, 0.0], ["C", 0.5, 0.5, 0.5]]}, "notes_on_the_results": {"doubts": ["In r²SCAN, PBEsol, LAK, HSE06 and r²SCAN with spin–orbit coupling its Fermi surface is small, so a slight shift of its bands or slight doping could change these values greatly."]}, "run_times": ["r²SCAN relaxation of the crystal, with a search for lower electronic states, in our DFT code (5 atoms): 21 s on 32 vCPUs (AMD EPYC).", "r²SCAN Fermi sheets at 295 K, with their orbits in a magnetic field, in our DFT code (5 atoms): 37 s on 16 vCPUs (Intel Xeon).", "r²SCAN Fermi sheets at 0 K, with their orbits in a magnetic field, in our DFT code, 2 runs (5 atoms): 11 s each on 16 vCPUs (AMD EPYC, Intel Xeon).", "PBEsol Fermi sheets at 295 K, with their orbits in a magnetic field, in our DFT code (5 atoms): 40 s on 16 vCPUs (Intel Xeon).", "PBEsol Fermi sheets at 0 K, with their orbits in a magnetic field, in our DFT code (5 atoms): 10 s on 16 vCPUs (Intel Xeon).", "LAK Fermi sheets at 295 K, with their orbits in a magnetic field, in our DFT code (5 atoms): 48 s on 16 vCPUs (Intel Xeon).", "LAK Fermi sheets at 0 K, with their orbits in a magnetic field, in our DFT code (5 atoms): 10 s on 16 vCPUs (AMD EPYC).", "HSE06 Fermi sheets at 295 K, with their orbits in a magnetic field, in our DFT code (5 atoms): 64 s on 16 vCPUs (Intel Xeon).", "HSE06 Fermi sheets at 0 K, with their orbits in a magnetic field, in our DFT code (5 atoms): 20 s on 16 vCPUs (AMD EPYC).", "r²SCAN with spin–orbit coupling Fermi sheets at 295 K, with their orbits in a magnetic field, in our DFT code (5 atoms): 44 s on 16 vCPUs (AMD EPYC).", "r²SCAN with spin–orbit coupling Fermi sheets at 0 K, with their orbits in a magnetic field, in our DFT code (5 atoms): 22 s on 16 vCPUs (AMD EPYC).", "r²SCAN Fermi sheets at 295 K, for the sum over their triangles, in our DFT code (5 atoms): 83 s on 16 vCPUs (Intel Xeon).", "PBEsol Fermi sheets at 295 K, for the sum over their triangles, in our DFT code (5 atoms): 93 s on 16 vCPUs (Intel Xeon).", "LAK Fermi sheets at 295 K, for the sum over their triangles, in our DFT code (5 atoms): 51 s on 16 vCPUs (AMD EPYC).", "HSE06 Fermi sheets at 295 K, for the sum over their triangles, in our DFT code (5 atoms): 76 s on 16 vCPUs (AMD EPYC).", "r²SCAN with spin–orbit coupling Fermi sheets at 295 K, for the sum over their triangles, in our DFT code (5 atoms): 69 s on 16 vCPUs (Intel Xeon)."]}